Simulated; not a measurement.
{"conductor": "RuAl (CsCl type)", "boundary": "Σ3 (112)[1-10] symmetric tilt boundary", "disorientation_deg": 60.0, "guest": "Ag in place of Al", "series": ["The resistance that guests add to the Σ3 (112)[1-10] symmetric tilt boundary of RuAl (CsCl type)", "The resistance that Ag adds to conductors' grain boundaries"], "method": "Landauer transmission at zero bias between two semi-infinite perfect crystals, from plane-wave PAW DFT in our DFT code, in r²SCAN, PBEsol and LAK (the meta-GGA of Lebeda, Aschebrock and Kümmel), all on one structure. The junction's potential comes from a slab of 78 atoms, with about 15 Å or more of each crystal, k-points that span 38 Å or more, a Gaussian smearing of 0.1 eV and no search for lower electronic states. Each crystal's potential comes from a bulk run of its own. The plane waves fade out smoothly around 450 eV in r²SCAN, 360 eV in PBEsol and 570 eV in LAK. The conductance per area, G, is averaged over the electrons' energies at 300 K, with the atoms at rest, and is summed over 721 inequivalent k-points in r²SCAN, which the program refined. With G₁ and G₂ the perfect crystals' ballistic conductances, the specific resistance is 1/G − (1/G₁ + 1/G₂)/2, a formula that takes the arriving electrons' directions to be randomised. 1 fΩ m² is 10⁻¹⁵ Ω m². Those sizes and methods are of the cell with 4.59 guests per nm². The clean boundary has the same cutoffs, in its own repeat.", "structure_found_by": "The clean boundary is flat, ordered and at 0 K. 1,492 trials on interatomic potentials, ranked by the learned potential PET-MAD, proposed its forms, at the crystal's own composition. r²SCAN relaxed the best in a periodic bicrystal, whose boundaries are about 14 Å apart, and this is the lowest that ended soundly, or the simplest that ties with it. It was then set between two perfect crystals at r²SCAN's lattice, which were held at the offset of that bicrystal's grains, and r²SCAN relaxed the 18 Å between them again, in a slab with about 7 Å or more of each. At 1.15 guests per nm², a learned potential proposed the guest's sites, r²SCAN relaxed 4 of them, and the lowest sound one was taken. Each denser cell starts from that site in a smaller repeat, with no new search, so it needn't be the lowest form at its coverage, and whether it would form wasn't calculated. Every cell was relaxed as a bicrystal with guests at one of its two boundaries, whose grains could part and slide, and then between perfect crystals as the clean one was. The guests are an ordered array, and not a random one. The dilute guest had no moment over 0.1 μB, so no cell has spin.", "tests": "On 15 ordered grain boundaries in 11 conductors, 25 Å of each crystal in the slab changed the resistance by at most 0.5%. Relaxing a region about 10 Å thicker around each of those boundaries changed its resistance by at most 2%. As a second code, SIESTA with TBtrans repeated 200 of our smaller ordered boundaries in PBEsol, on the same structures and by the same formula. Of those, 95 had a guest, and 183 were drawn at random. It gave no result on 2 more. Our DFT code's whole resistance differed from SIESTA's by a median 1.3%, and by at most 20%. In seven null tests, in which the guest was the host's own atom in a shaken supercell, the resistance came within 1.5% of the clean boundary's, and our margin for a real change is twice that. Without the refined run, what the guests add in the main method moved by a median 0.2% of the clean boundary's resistance, and by at most 3%, in 51 cells of 19 cases. A null test at copper's coherent twin was then 3.6% off, so without that run the margin is 7% at a boundary that reflects under a tenth.", "lab_check": "We found no usable measurement of what a known amount of an impurity adds to a boundary's resistance. On elemental metals' clean boundaries this method missed its lab check, as in earlier studies, since real polycrystals resisted up to several times as much.", "doubts": ["Some of these results are doubtful; see the notes after them."], "the_dilute_site": {"about": "In r²SCAN, PBEsol and RPBE, on r²SCAN's structures, scaled to each method's lattice, at a fixed length and at 0 K. A negative energy favours the boundary over the guest's lowest such site in the bulk. In 20 tests, twice the area moved such an energy by about 0.04 eV on average (3 to 6% of the mean size), and by 0.2 eV at most. The lab check above isn't of these energies.", "sort": "in place of Al", "distance_from_the_boundary's_plane_A": 1.14}, "by_coverage": [{"guests_per_nm2": 1.15, "guests'_spacing_along_their_rows_and_between_those_A": [9.9, 8.8], "doubts": ["Some of these results are doubtful; see the notes after them."], "results": {"r²SCAN": {"specific_resistance_fOhm_m2": 0.741, "conductance_per_fOhm_m2": 0.6776, "perfect_crystal's_ballistic_conductance_per_fOhm_m2": 1.36, "percent_of_channels_reflected": 50.2, "program's_estimate_of_the_k_sum's_error_in_the_conductance_percent": 0.9}, "PBEsol": {"specific_resistance_fOhm_m2": 0.701, "conductance_per_fOhm_m2": 0.6979, "perfect_crystal's_ballistic_conductance_per_fOhm_m2": 1.37, "percent_of_channels_reflected": 48.9, "program's_estimate_of_the_k_sum's_error_in_the_conductance_percent": 0.8}, "LAK": {"specific_resistance_fOhm_m2": 0.792, "conductance_per_fOhm_m2": 0.6556, "perfect_crystal's_ballistic_conductance_per_fOhm_m2": 1.36, "percent_of_channels_reflected": 51.9, "program's_estimate_of_the_k_sum's_error_in_the_conductance_percent": 0.7}}, "clean_boundary's_specific_resistance_fOhm_m2": {"r²SCAN": 0.655, "PBEsol": 0.622, "LAK": 0.697}, "added_resistance_fOhm_m2": {"r²SCAN": 0.085, "PBEsol": 0.079, "LAK": 0.095}, "added_as_percent_of_the_clean": {"r²SCAN": 13, "PBEsol": 13, "LAK": 14}, "agreement": "All 3 methods with a value have it raise the resistance, by 13% to 14%.", "in_r²SCAN": {"guest's_neighbours_within_1.25_times_its_shortest_bonds_A": {"Al": [2.55, 2.83, 2.83, 3.08, 3.09, 3.09], "Ru": [2.63, 2.66, 2.67, 2.67, 2.7, 2.7, 2.72]}, "widening_over_the_clean_boundary_A": 0.01, "grains'_slide_from_the_start_A": 0.06, "largest_change_in_a_distance_under_3.5_A_from_the_start_A": 0.03, "guest's_Bader_charge_e": -0.4}, "notes_on_the_results": {"doubts": ["In r²SCAN and PBEsol and LAK this cell or the clean one lacks the second, refined self-consistent run, so their difference is less sure."]}}, {"guests_per_nm2": 2.29, "guests'_spacing_along_their_rows_and_between_those_A": [6.7, 6.5], "doubts": ["Some of these results are doubtful; see the notes after them."], "results": {"r²SCAN": {"specific_resistance_fOhm_m2": 0.864, "conductance_per_fOhm_m2": 0.6266, "perfect_crystal's_ballistic_conductance_per_fOhm_m2": 1.37, "percent_of_channels_reflected": 54.2, "program's_estimate_of_the_k_sum's_error_in_the_conductance_percent": 0.8}, "PBEsol": {"specific_resistance_fOhm_m2": 0.817, "conductance_per_fOhm_m2": 0.6459, "perfect_crystal's_ballistic_conductance_per_fOhm_m2": 1.37, "percent_of_channels_reflected": 52.8, "program's_estimate_of_the_k_sum's_error_in_the_conductance_percent": 0.8}, "LAK": {"specific_resistance_fOhm_m2": 0.93, "conductance_per_fOhm_m2": 0.6017, "perfect_crystal's_ballistic_conductance_per_fOhm_m2": 1.37, "percent_of_channels_reflected": 55.9, "program's_estimate_of_the_k_sum's_error_in_the_conductance_percent": 0.8}}, "clean_boundary's_specific_resistance_fOhm_m2": {"r²SCAN": 0.655, "PBEsol": 0.622, "LAK": 0.697}, "added_resistance_fOhm_m2": {"r²SCAN": 0.209, "PBEsol": 0.195, "LAK": 0.233}, "added_as_percent_of_the_clean": {"r²SCAN": 32, "PBEsol": 31, "LAK": 33}, "agreement": "All 3 methods with a value have it raise the resistance, by 31% to 33%.", "in_r²SCAN": {"guest's_neighbours_within_1.25_times_its_shortest_bonds_A": {"Al": [2.55, 2.79, 2.79, 3.09, 3.09, 3.12], "Ru": [2.64, 2.66, 2.68, 2.68, 2.72, 2.72, 2.73]}, "widening_over_the_clean_boundary_A": 0.03, "grains'_slide_from_the_start_A": 0.25, "largest_change_in_a_distance_under_3.5_A_from_the_start_A": 0.17, "guest's_Bader_charge_e": -0.42}, "notes_on_the_results": {"doubts": ["In r²SCAN and PBEsol and LAK this cell or the clean one lacks the second, refined self-consistent run, so their difference is less sure."]}}, {"guests_per_nm2": 4.59, "guests'_spacing_along_their_rows_and_between_those_A": [4.2, 5.2], "doubts": ["Some of these results are doubtful; see the notes after them."], "results": {"r²SCAN": {"specific_resistance_fOhm_m2": 1.25, "conductance_per_fOhm_m2": 0.5056, "perfect_crystal's_ballistic_conductance_per_fOhm_m2": 1.37, "percent_of_channels_reflected": 63.0, "program's_estimate_of_the_k_sum's_error_in_the_conductance_percent": 0.8}, "PBEsol": {"specific_resistance_fOhm_m2": 1.18, "conductance_per_fOhm_m2": 0.5243, "perfect_crystal's_ballistic_conductance_per_fOhm_m2": 1.37, "percent_of_channels_reflected": 61.7, "program's_estimate_of_the_k_sum's_error_in_the_conductance_percent": 0.8}, "LAK": {"specific_resistance_fOhm_m2": 1.32, "conductance_per_fOhm_m2": 0.4879, "perfect_crystal's_ballistic_conductance_per_fOhm_m2": 1.36, "percent_of_channels_reflected": 64.2, "program's_estimate_of_the_k_sum's_error_in_the_conductance_percent": 0.8}}, "clean_boundary's_specific_resistance_fOhm_m2": {"r²SCAN": 0.655, "PBEsol": 0.622, "LAK": 0.697}, "added_resistance_fOhm_m2": {"r²SCAN": 0.591, "PBEsol": 0.554, "LAK": 0.62}, "added_as_percent_of_the_clean": {"r²SCAN": 90, "PBEsol": 89, "LAK": 89}, "agreement": "All 3 methods with a value have it raise the resistance, by 89% to 90%.", "in_r²SCAN": {"guest's_neighbours_within_1.25_times_its_shortest_bonds_A": {"Ru": [2.6, 2.6, 2.74, 2.77, 2.77, 2.85, 2.85, 3.0], "Al": [2.6, 2.66, 2.66, 2.97, 2.97]}, "widening_over_the_clean_boundary_A": 0.05, "grains'_slide_from_the_start_A": 0.93, "largest_change_in_a_distance_under_3.5_A_from_the_start_A": 0.66, "guest's_Bader_charge_e": -0.54}, "notes_on_the_results": {"doubts": ["From its start at the searched site the grains slid by 0.9 Å, and neighbours' distances changed by up to 0.7 Å. So the boundary has changed its form, and the added resistance includes that.", "In r²SCAN and PBEsol and LAK this cell or the clean one lacks the second, refined self-consistent run, so their difference is less sure."]}}], "the_boundary": {"about": "In r²SCAN, for the clean boundary in the periodic bicrystal. A bond joins unlike atoms within 3.23 Å. An atom is disturbed if its neighbours lie, as a root mean square, over a tenth of the shortest bond from their places in either grain.", "lattice_constants_A": [2.983, 2.983, 2.983], "energy_J_m2": 0.633, "excess_volume_A3_per_A2": 0.14, "repeat's_area_A2": 21.8, "the_boundary's_plane_is": "a mirror", "disturbed_atoms_per_nm2": 27.5, "net_bonds_missing_per_nm2": 9.2, "shortest_distances_A": {"bicrystal": {"Al–Al": 2.72, "Al–Ru": 2.53, "Ru–Ru": 2.51}, "bulk": {"Al–Al": 2.98, "Al–Ru": 2.58, "Ru–Ru": 2.98}}}, "structure_at_4.59_guests_per_nm2": {"guest's_place_among_the_atoms_between_counted_from_0": 13, "repeat_in_the_plane_A": [[4.2186, 0.0, 0.0], [0.0, 5.1668, 0.0]], "lower_crystal": {"fills_the_heights_below_A": 4.332, "vectors_A": [[4.2186, 0.0, 0.0], [0.0, 5.1668, 0.0], [-2.1093, 1.7223, 1.2178]], "atoms_A": [["Ru", 3.164, 1.741, 6.158], ["Al", 3.164, 2.602, 8.594]]}, "atoms_between_A": [["Al", 1.054, 2.586, 4.936], ["Ru", 1.054, 0.004, 4.939], ["Al", 3.164, 4.319, 6.16], ["Ru", 3.164, 1.731, 6.169], ["Ru", 1.054, 3.441, 7.369], ["Al", 1.054, 0.866, 7.376], ["Ru", 3.164, 0.035, 8.591], ["Al", 3.164, 2.621, 8.614], ["Al", 1.054, 4.325, 9.738], ["Ru", 1.054, 1.755, 9.82], ["Al", 3.164, 0.961, 10.979], ["Ru", 3.164, 3.565, 11.097], ["Ru", 1.054, 4.998, 12.214], ["Ag", 1.054, 2.415, 12.479], ["Ru", 3.164, 0.845, 13.572], ["Al", 3.164, 3.483, 13.696], ["Ru", 1.055, 4.314, 14.795], ["Al", 1.055, 1.683, 14.974], ["Ru", 3.164, 2.57, 16.058], ["Al", 3.164, 5.152, 16.065], ["Al", 1.055, 3.39, 17.297], ["Ru", 1.055, 0.798, 17.313], ["Al", 3.164, 1.677, 18.505], ["Ru", 3.164, 4.255, 18.505], ["Ru", 1.055, 2.525, 19.732], ["Al", 1.055, 5.108, 19.738], ["Al", 3.164, 3.4, 20.944], ["Ru", 3.164, 0.816, 20.95], ["Al", 1.055, 1.672, 22.168], ["Ru", 1.055, 4.257, 22.168]], "upper_crystal": {"fills_the_heights_above_A": 22.777, "vectors_A": [[-4.2186, 0.0, 0.0], [0.0, -5.1668, 0.0], [2.1093, -1.7223, 1.2178]], "atoms_A": [["Ru", 1.055, 0.812, 17.297], ["Al", 1.055, -0.049, 19.732]]}}, "notes_on_the_results": {"doubts": ["The dilute search set a lower form aside, since the host changed in it or the guest left."]}, "run_times": ["r²SCAN relaxation between two leads, in our DFT code (54 atoms): 11 s on one H200.", "r²SCAN relaxation of a bicrystal and its third vector, in our DFT code, 2 runs (88 to 176 atoms): 50 to 279 s each on 32 vCPUs (AMD EPYC, Intel Xeon).", "r²SCAN relaxation of a bicrystal and its third vector, in our DFT code, 2 runs (88 to 176 atoms): 8 to 10 s each on one H200.", "r²SCAN relaxation between two leads, in our DFT code, 3 runs (54 to 216 atoms): 80 to 580 s each on 32 vCPUs (AMD EPYC, Intel Xeon).", "r²SCAN transmission in our DFT code (312 atoms): 187 s on one H100.", "PBEsol transmission in our DFT code (312 atoms): 199 s on one H100.", "LAK transmission in our DFT code (312 atoms): 300 s on one H100.", "r²SCAN transmission in our DFT code, 3 runs (78 to 156 atoms): 172 to 1,693 s each on 32 vCPUs (AMD EPYC, AMD EPYC 9755, Intel Xeon).", "PBEsol transmission in our DFT code, 3 runs (78 to 156 atoms): 388 to 1,887 s each on 32 vCPUs (Intel Xeon).", "LAK transmission in our DFT code, 3 runs (78 to 156 atoms): 343 to 2,402 s each on 32 vCPUs (AMD EPYC 9755, Intel Xeon).", "r²SCAN relaxation of a bicrystal and its third vector, in our DFT code, 2 runs (44 atoms): 29 to 247 s each on 16 vCPUs (AMD EPYC, Intel Xeon)."]}